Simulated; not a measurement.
{"title": "Oxidant's insertion, on α-cristobalite SiO₂(101) with 4.9 single silanols per nm²: first SiMe₂(NMe₂)₂ binds at O–H and loses NMe₂ as HNMe₂; and in this step H₂O₂ puts one oxygen into the grafted atom's bond to Me", "sort": "oxidant's insertion", "process": "Steps of this sort occur in a co-reactant's half-cycle of atomic layer deposition. These molecules and this surface are one of many combinations that were calculated for comparison, and need not be a working process.", "equation": "O–SiMe₂(NMe₂)* + H₂O₂ → O–SiMe(NMe₂)(OMe)* + H₂O", "notation": "A star marks what is bound to the surface. The atoms before a grafted atom count the surface's hydrogens that its ligands have taken, and it may be bonded to more. Me is methyl and NMe₂ is dimethylamido.", "surface": "α-cristobalite SiO₂(101) with 4.9 single silanols per nm², carrying the product of O–H* + SiMe₂(NMe₂)₂ → O–SiMe₂(NMe₂)* + HNMe₂. Its Si atom is bonded to one O of the face's own", "molecules": ["SiMe₂(NMe₂)₂, bis(dimethylamino)dimethylsilane", "H₂O₂, hydrogen peroxide"], "series": [{"series": "on α-cristobalite SiO₂(101) with 4.9 single silanols per nm²: first a precursor of Si binds at O–H and loses NMe₂ as HNMe₂; and in this step H₂O₂ puts one oxygen into the grafted atom's bond to Me", "what_changes": "the rest of the precursor", "here": "SiMe₂(NMe₂)₂"}, {"series": "on α-cristobalite SiO₂(101) with 4.9 single silanols per nm²: first SiMe₂(NMe₂)₂ binds at O–H and loses NMe₂ as HNMe₂; and in this step a molecule puts one oxygen into the grafted atom's bond to Me", "what_changes": "the molecule", "here": "H₂O₂"}], "method": {"slab": "The slab was cut from the bulk crystal, with two sheets of tetrahedra. Its lowest layers are held at the bulk's places, and their cut bonds are capped with H. Its top was annealed with the learned potential PET-MAD-S 1.6, and r²SCAN+rVV10 then chose among several forms. The cell has r²SCAN+rVV10's own lattice constants. For this record DFT relaxed all but the 40 held atoms of the slab's 129 (Si₃₃C₄H₂₇NO₆₄), in a periodic cell of 12.86 by 12.86 Å at 99° (1.63 nm²) that is 27.5 Å high.", "dft": "Plane-wave PAW DFT in our DFT code, with a cutoff of 540 eV (around which the plane waves fade out), the Γ point alone, Gaussian smearing of 0.01 eV and a dipole correction. Each gas is one molecule in a box, at the same cutoff. Structures were converged on r²SCAN+rVV10's own forces, to 0.03 eV/Å unless a doubt says otherwise, by our optimiser, in which a learned potential only chooses the next point. Each energy is then a single point with a search for lower electronic states, magnetic ones included. The values in HSE06-D3(BJ), rev-vdW-DF2, RPBE and ωB97M-V are such single points on r²SCAN+rVV10's structures, and not those methods' own minima or saddles. RPBE has no dispersion term, so can put a state that dispersion binds, as it does a large adsorbed molecule, far too high.", "search": "Paths were searched with the potential PET-MAD (PET-MAD-S 1.6, learned from r²SCAN without spin), with D3(BJ) added. From 2 choices of reacting atoms it relaxed 224 poses with the bonds half made, tried to climb from 32 of them to saddles, and drove the bonds from 20 other starts, and found 12 paths, repeats included. A second learned potential made 166 further searches for saddles and relaxed 200 poses of the adsorbed gas. The path that is given began as the second potential's proposal. 7 of the lowest paths were then tried in DFT. The record gives one that runs downhill from the gas if there is one, and otherwise the lowest, preferring those without side reactions. Each saddle has a negative curvature in DFT, and was followed down on both sides. A lower path, or another reaction altogether, may exist. Any barrier between the gas and the path's start wasn't searched for in DFT.", "clusters": "A value “on a cluster” is the slab's in ωB97M-V, plus the named method's less ωB97M-V's on C2H11NO3Si, which is cut from each structure around the reacting atoms, with H on its 3 cut bonds. A gas is its own cluster. Those runs are our DFT code's, all-electron and scalar-relativistic, with the functionals in x2c-TZVPPall with added diffuse functions, and with no counterpoise correction. CCSD(T) is on restricted Hartree–Fock orbitals, with a frozen core and frozen natural orbitals, in x2c-TZVPPall, and MP2 adds the step to x2c-QZVPPall with diffuse functions, without extrapolating. Whatever the cluster leaves out, such as most of a molecule's binding by dispersion, stays the hybrid's. As a test of the cut, the change from r²SCAN+rVV10 to ωB97M-V in the reaction energy differs by 0.01 eV between cluster and slab, or 0% of that value.", "zero_point_terms": "They are harmonic, from the vibrations of 15 atoms at and around the reacting bonds, with all the others held. Each is for r²SCAN+rVV10's own states, and needn't suit a method whose value is between others.", "warnings": "The optimiser's points go through the program's interface for dynamics, which can warn of a trajectory's energy whenever the search jumps to an unrelated structure. A real change of electronic state at a given structure shows against its single point, and is then listed as a doubt."}, "known_errors": ["This sort of step hasn't been checked against measurements. Where 17 of our saddles' energies from the gas were set against experiments, mostly for small molecules on silicon and metals, r²SCAN+rVV10 was off by 0.38 eV on average (70% of their mean size), and too low in 16. On the same structures the error was 0.30 eV (55%) in rev-vdW-DF2, 0.28 eV (51%) in RPBE.", "In 97 random steps of this kind, searched with one potential, a second search with twice the tries found a path more than 0.1 eV lower, or one with no barrier, in 16, where barriers averaged 0.9 eV. Three slower ones hadn't ended, and neither search can find a mechanism that wasn't among its routes.", "On our structures, mostly of non-metals, VASP's single points repeated 133 of r²SCAN+rVV10's barriers to 0.008 eV on average (1% of their mean size), and 159 reaction energies to 0.012 eV (1%). A finer k-mesh moved such values by under 0.01 eV on average (under 1%), and by 0.17 eV at most.", "Energies are electronic ones, extrapolated to no smearing, with no zero-point, thermal or entropy terms and no spin–orbit coupling. They hold for this slab and coverage, and the slab's size wasn't varied for this case."], "doubts": ["Some of these results are doubtful; see the notes after them."], "reacting_bonds": {"site_and_mechanism": "with the oxygen entering the bond", "bonds_to_form": ["Si112–O130", "C117–O130", "H132–O131"], "bonds_to_break": ["Si112–C117", "O130–O131", "O130–H132"]}, "outcome": "One saddle was found on the path.", "values": [{"quantity": "barrier", "definition": "The energy of the saddle less that of the path's start.", "eV": {"r²SCAN+rVV10": 1.88, "CCSD(T) on a cluster": null, "HSE06-D3(BJ)": 2.39, "rev-vdW-DF2": 1.7, "RPBE": 1.76, "ωB97M-V": 2.64}, "agreement": "The slab's 4 methods with dispersion span 0.94 eV, or 50% of r²SCAN+rVV10's value.", "zero_point_term_to_add_eV": {"r²SCAN+rVV10": -0.09}}, {"quantity": "saddle's energy from the gas", "definition": "The energy of the saddle less that of the reactants apart. It's negative where the saddle lies below the gas's level.", "eV": {"r²SCAN+rVV10": 1.18, "CCSD(T) on a cluster": null, "HSE06-D3(BJ)": 1.73, "rev-vdW-DF2": 1.07, "RPBE": 1.58, "ωB97M-V": 1.98}, "agreement": "The slab's 4 methods with dispersion agree on the sign, and span 0.91 eV, or 77% of r²SCAN+rVV10's value. RPBE, without dispersion, has the same sign as r²SCAN+rVV10.", "zero_point_term_to_add_eV": {"r²SCAN+rVV10": -0.01}}, {"quantity": "reverse barrier", "definition": "The energy of the saddle less that of the path's end.", "eV": {"r²SCAN+rVV10": 5.54, "CCSD(T) on a cluster": null, "HSE06-D3(BJ)": 6.05, "rev-vdW-DF2": 5.21, "RPBE": 5.17, "ωB97M-V": 6.34}, "agreement": "The slab's 4 methods with dispersion span 1.13 eV, or 20% of r²SCAN+rVV10's value.", "zero_point_term_to_add_eV": {"r²SCAN+rVV10": -0.15}}, {"quantity": "adsorption energy", "definition": "The energy of the path's start less that of the reactants apart. It's negative where the gas binds, before it reacts. Only places near the reacting sites were searched.", "eV": {"r²SCAN+rVV10": -0.7, "CCSD(T) on a cluster": -0.65, "HSE06-D3(BJ)": -0.66, "rev-vdW-DF2": -0.63, "RPBE": -0.18, "ωB97M-V": -0.66}, "agreement": "The slab's 4 methods with dispersion agree on the sign, and span 0.07 eV, or 10% of r²SCAN+rVV10's value. RPBE, without dispersion, has the same sign as r²SCAN+rVV10.", "zero_point_term_to_add_eV": {"r²SCAN+rVV10": 0.08}}, {"quantity": "reaction energy", "definition": "The energy of the products apart less that of the reactants apart. It's negative where the step releases energy. The surface after was relaxed from this path's end, and may not be in its lowest form.", "eV": {"r²SCAN+rVV10": -3.58, "CCSD(T) on a cluster": -3.71, "HSE06-D3(BJ)": -3.57, "rev-vdW-DF2": -3.41, "RPBE": -3.19, "ωB97M-V": -3.64}, "agreement": "The slab's 4 methods with dispersion agree on the sign, and span 0.23 eV, or 6% of r²SCAN+rVV10's value. RPBE, without dispersion, has the same sign as r²SCAN+rVV10.", "zero_point_term_to_add_eV": {"r²SCAN+rVV10": 0.03}}, {"quantity": "reaction energy to the lowest product found", "definition": "The same equation's energy, to the lowest product of a separate search over sites and conformers, which a learned potential proposed and DFT relaxed. No path to that product was calculated. This case's series take this value. Its route or site, before it relaxed: with the oxygen entering the bond. In it Si112 is bonded to O105, O130, N122 and C117; C113 is bonded to H114, H115, H116 and O130; O130 is bonded to C113 and Si112.", "eV": {"r²SCAN+rVV10": -3.77, "HSE06-D3(BJ)": -3.75, "rev-vdW-DF2": -3.58, "RPBE": -3.31, "ωB97M-V": -3.84}, "agreement": "The slab's 4 methods with dispersion agree on the sign, and span 0.26 eV, or 7% of r²SCAN+rVV10's value. RPBE, without dispersion, has the same sign as r²SCAN+rVV10."}, {"quantity": "reaction energy before anything leaves", "definition": "The energy of the path's end less that of the reactants apart.", "eV": {"r²SCAN+rVV10": -4.36, "CCSD(T) on a cluster": -4.43, "HSE06-D3(BJ)": -4.32, "rev-vdW-DF2": -4.14, "RPBE": -3.59, "ωB97M-V": -4.36}, "agreement": "The slab's 4 methods with dispersion agree on the sign, and span 0.22 eV, or 5% of r²SCAN+rVV10's value. RPBE, without dispersion, has the same sign as r²SCAN+rVV10.", "zero_point_term_to_add_eV": {"r²SCAN+rVV10": 0.13}}, {"quantity": "desorption energy of what leaves", "definition": "The energy of the products apart less that of the path's end. It includes the surface's relaxation afterwards, and no barrier to it was searched for.", "eV": {"r²SCAN+rVV10": 0.78, "CCSD(T) on a cluster": 0.72, "HSE06-D3(BJ)": 0.75, "rev-vdW-DF2": 0.73, "RPBE": 0.4, "ωB97M-V": 0.72}, "agreement": "The slab's 4 methods with dispersion agree on the sign, and span 0.06 eV, or 8% of r²SCAN+rVV10's value. RPBE, without dispersion, has the same sign as r²SCAN+rVV10.", "zero_point_term_to_add_eV": {"r²SCAN+rVV10": -0.11}}], "rate_constants": {"about": "log₁₀ of rates in s⁻¹ over one saddle at one site, by harmonic transition-state theory. Each takes its method's energies, and r²SCAN+rVV10's quantum vibrations of the atoms that the zero-point terms cover, with those under 50 cm⁻¹ raised to that. The spread is that of the methods with dispersion. It isn't the whole error, since tunnelling, other paths, anharmonic motion and the other atoms' entropy are left out. None is given where a barrier is too low for the theory, or from a molecule that the method binds by under 3kT. They haven't been checked against measurements, and aren't rates of growth or etching.", "tables": [{"of": "From the gas over the saddle. It's for a free site and an ideal gas at 1 Torr, and holds while adsorbed molecules mostly desorb again. None is given where they would mostly fill the site.", "rates": [{"celsius": 100, "log10_per_second": {"r²SCAN+rVV10": -14.4, "HSE06-D3(BJ)": -21.9, "rev-vdW-DF2": -13.0, "RPBE": -19.9, "ωB97M-V": -25.3}, "spread_in_decades": 12.3}, {"celsius": 200, "log10_per_second": {"r²SCAN+rVV10": -11.0, "HSE06-D3(BJ)": -16.9, "rev-vdW-DF2": -9.9, "RPBE": -15.3, "ωB97M-V": -19.6}, "spread_in_decades": 9.7}, {"celsius": 300, "log10_per_second": {"r²SCAN+rVV10": -8.8, "HSE06-D3(BJ)": -13.6, "rev-vdW-DF2": -7.9, "RPBE": -12.3, "ωB97M-V": -15.9}, "spread_in_decades": 8.0}, {"celsius": 400, "log10_per_second": {"r²SCAN+rVV10": -7.2, "HSE06-D3(BJ)": -11.3, "rev-vdW-DF2": -6.4, "RPBE": -10.2, "ωB97M-V": -13.2}, "spread_in_decades": 6.8}]}, {"of": "From the path's start over the saddle. The molecule can desorb instead, so this doesn't rank gases by how readily they react.", "rates": [{"celsius": 100, "log10_per_second": {"r²SCAN+rVV10": -11.8, "HSE06-D3(BJ)": -18.6, "rev-vdW-DF2": -9.4, "RPBE": -10.2, "ωB97M-V": -22.0}, "spread_in_decades": 12.6}, {"celsius": 200, "log10_per_second": {"r²SCAN+rVV10": -6.6, "HSE06-D3(BJ)": -12.0, "rev-vdW-DF2": -4.7, "RPBE": null, "ωB97M-V": -14.7}, "spread_in_decades": 10.0}, {"celsius": 300, "log10_per_second": {"r²SCAN+rVV10": -3.2, "HSE06-D3(BJ)": -7.7, "rev-vdW-DF2": -1.7, "RPBE": null, "ωB97M-V": -9.9}, "spread_in_decades": 8.2}, {"celsius": 400, "log10_per_second": {"r²SCAN+rVV10": -0.8, "HSE06-D3(BJ)": -4.6, "rev-vdW-DF2": 0.5, "RPBE": null, "ωB97M-V": -6.5}, "spread_in_decades": 7.0}]}, {"of": "Backwards from the path's end over the saddle. The molecule can desorb instead, so this doesn't rank gases by how readily they react.", "rates": [{"celsius": 100, "log10_per_second": {"r²SCAN+rVV10": -60.3, "HSE06-D3(BJ)": -67.2, "rev-vdW-DF2": -55.9, "RPBE": -55.3, "ωB97M-V": -71.2}, "spread_in_decades": 15.3}, {"celsius": 200, "log10_per_second": {"r²SCAN+rVV10": -44.8, "HSE06-D3(BJ)": -50.3, "rev-vdW-DF2": -41.3, "RPBE": -40.9, "ωB97M-V": -53.4}, "spread_in_decades": 12.1}, {"celsius": 300, "log10_per_second": {"r²SCAN+rVV10": -34.7, "HSE06-D3(BJ)": -39.2, "rev-vdW-DF2": -31.8, "RPBE": -31.5, "ωB97M-V": -41.8}, "spread_in_decades": 10.0}, {"celsius": 400, "log10_per_second": {"r²SCAN+rVV10": -27.6, "HSE06-D3(BJ)": -31.4, "rev-vdW-DF2": -25.1, "RPBE": -24.8, "ωB97M-V": -33.7}, "spread_in_decades": 8.6}]}]}, "notes": ["CCSD(T) on a cluster gave no energy for the saddle. A closed shell or a doublet on the cluster can't stand for the slab's spin."], "states": {"about": "All of these are r²SCAN+rVV10's, unless a key names another method. An atom's number is its place in the cell, and a bonded neighbour is any atom within about 1.3 times the sum of the covalent radii, which at a saddle can be a mere contact. Energies count from the surface before the step, with any arriving gas far away. An imaginary wavenumber is from DFT's curvature along a direction that the optimiser's model gave, so its size is a lower limit. Stiff vibrations are the harmonic ones above 1300 cm⁻¹, of the atoms around the reacting bonds alone. Atoms' moments are Hirshfeld's. A slab's gap and edges are those of the whole thin slab at its k-points, surface states and underside included, so they aren't the material's own. Where a molecule has no bound empty level, its LUMO is a state of its box. The dipole is the whole cell's, and is positive where its positive end is on top.", "in_order": [{"state": "the surface before the step", "is": "a minimum", "lengths_Å": {"Si112–C117": 1.85}, "bonded_neighbours_Å": {"Si112": "O105 1.64, N122 1.76, C113 1.85, C117 1.85", "C117": "H119 1.09, H118 1.09, H120 1.09, Si112 1.85"}, "bader_charges_e": {"Si112": 3.11, "C117": -0.76}, "gap_eV": {"r²SCAN+rVV10": 5.12, "HSE06-D3(BJ)": 5.95}, "band_edges_from_the_vacuum_eV": {"r²SCAN+rVV10": {"highest_filled": -6.12, "lowest_empty": -1.0}, "HSE06-D3(BJ)": {"highest_filled": -6.81, "lowest_empty": -0.86}}, "dipole_e_Å": 0.48}, {"state": "the arriving gas", "is": "a molecule of H₂O₂", "lengths_Å": {"H132–O131": 1.88, "O130–O131": 1.45, "O130–H132": 0.97}, "stiff_vibrations_per_cm": [1332, 1444, 3758, 3761], "bonded_neighbours_Å": {"O130": "H132 0.97, O131 1.45", "O131": "H133 0.97, O130 1.45", "H132": "O130 0.97"}, "bader_charges_e": {"O130": -0.57, "O131": -0.57, "H132": 0.57}, "homo_lumo_gap_eV": {"r²SCAN+rVV10": 5.92, "HSE06-D3(BJ)": 7.33}}, {"state": "the path's start", "is": "a minimum", "energy_eV": -0.7, "lengths_Å": {"Si112–O130": 3.7, "C117–O130": 3.56, "H132–O131": 1.89, "Si112–C117": 1.85, "O130–O131": 1.45, "O130–H132": 0.97}, "bonded_neighbours_Å": {"Si112": "O105 1.65, N122 1.76, C113 1.85, C117 1.85", "C117": "H120 1.09, H119 1.09, H118 1.09, Si112 1.85", "O130": "H132 0.97, O131 1.45", "O131": "H133 0.98, O130 1.45", "H132": "O130 0.97"}, "bader_charges_e": {"Si112": 3.11, "C117": -0.77, "O130": -0.59, "O131": -0.66, "H132": 0.59, "sum over the atoms from the gas": -0.03}, "gap_eV": {"r²SCAN+rVV10": 5.08, "HSE06-D3(BJ)": 5.97}, "dipole_e_Å": 0.29}, {"state": "the saddle", "is": "a saddle", "energy_eV": 1.18, "lengths_Å": {"Si112–O130": 1.84, "C117–O130": 2.19, "H132–O131": 2.05, "Si112–C117": 2.14, "O130–O131": 1.97, "O130–H132": 0.97}, "angles_deg": {"C117–Si112–O130": 66, "O131–O130–Si112": 126, "H132–O130–Si112": 113, "Si112–C117–O130": 50, "O131–O130–C117": 171, "H132–O130–C117": 96, "O130–O131–H132": 28, "O130–H132–O131": 71}, "imaginary_wavenumber_per_cm": 261, "bonded_neighbours_Å": {"Si112": "O105 1.64, O130 1.84, N122 1.79, C113 1.85, C117 2.14", "C117": "H119 1.08, H118 1.09, H120 1.09, Si112 2.14", "O130": "H132 0.97, Si112 1.84", "O131": "H133 0.97", "H132": "O130 0.97"}, "bader_charges_e": {"Si112": 3.1, "C117": -0.34, "O130": -1.01, "O131": -0.84, "H132": 0.62}, "moments_muB": {"cell": 0.0, "O131": -0.38, "C117": 0.22}, "gap_eV": {"r²SCAN+rVV10": 1.65, "HSE06-D3(BJ)": 2.53}, "dipole_e_Å": 0.77}, {"state": "the path's end", "is": "a minimum", "energy_eV": -4.36, "lengths_Å": {"Si112–O130": 1.63, "C117–O130": 1.42, "H132–O131": 0.96, "Si112–C117": 2.72, "O130–O131": 6.07, "O130–H132": 5.78}, "bonded_neighbours_Å": {"Si112": "O130 1.63, O105 1.63, N122 1.75, C113 1.84", "C117": "H119 1.09, H120 1.09, H118 1.09, O130 1.42", "O130": "C117 1.42, Si112 1.63", "O131": "H132 0.96, H133 0.98", "H132": "O131 0.96"}, "bader_charges_e": {"Si112": 3.21, "C117": 0.56, "O130": -1.43, "O131": -1.21, "H132": 0.59}, "gap_eV": {"r²SCAN+rVV10": 5.04, "HSE06-D3(BJ)": 5.81}, "dipole_e_Å": 0.54}, {"state": "the surface after the step", "is": "a minimum", "lengths_Å": {"Si112–O130": 1.63, "C117–O130": 1.42, "Si112–C117": 2.72}, "bonded_neighbours_Å": {"Si112": "O130 1.63, O105 1.63, N122 1.75, C113 1.84", "C117": "H119 1.09, H120 1.09, H118 1.09, O130 1.42", "O130": "C117 1.42, Si112 1.63"}, "bader_charges_e": {"Si112": 3.21, "C117": 0.56, "O130": -1.43}, "gap_eV": {"r²SCAN+rVV10": 5.05, "HSE06-D3(BJ)": 5.86}, "band_edges_from_the_vacuum_eV": {"r²SCAN+rVV10": {"highest_filled": -6.16, "lowest_empty": -1.11}, "HSE06-D3(BJ)": {"highest_filled": -6.87, "lowest_empty": -1.01}}, "dipole_e_Å": 0.39}, {"state": "the leaving gas", "is": "a molecule of H₂O", "lengths_Å": {"H132–O131": 0.96}, "stiff_vibrations_per_cm": [1642, 3811, 3913], "bonded_neighbours_Å": {"O131": "H132 0.96, H133 0.96", "H132": "O131 0.96"}, "bader_charges_e": {"O131": -1.13, "H132": 0.57}, "homo_lumo_gap_eV": {"r²SCAN+rVV10": 7.22, "HSE06-D3(BJ)": 7.97}}]}, "structures": {"about": "Positions in Å of the reacting groups and the atoms that hold them, with the vacuum along +z. The slab is periodic in its plane, so two bonded atoms may be printed a cell apart. The minima and saddles are r²SCAN+rVV10's.", "the path's start": "O105 4.92 11.69 14.24; Si112 4.30 11.95 15.75; C113 3.98 13.76 16.00; C117 5.52 11.26 16.96; H118 5.12 11.27 17.98; H119 6.44 11.85 16.95; H120 5.78 10.23 16.71; N122 2.77 11.07 15.80; O130 7.48 13.83 15.47; O131 8.04 15.10 15.05; H132 7.07 13.53 14.64; H133 8.94 14.84 14.76", "the saddle": "O105 4.86 11.79 14.24; Si112 4.42 12.32 15.73; C113 3.49 13.91 15.96; C117 5.67 11.29 17.11; H118 5.00 11.32 17.97; H119 6.68 11.54 17.40; H120 5.65 10.35 16.56; N122 3.14 11.11 16.04; O130 5.98 13.21 16.11; O131 6.52 14.96 15.38; H132 6.72 12.93 15.55; H133 6.68 15.24 16.29", "the path's end": "O105 4.87 11.57 14.20; Si112 4.31 11.84 15.71; C113 4.08 13.63 16.06; C117 6.36 10.21 16.45; H118 5.91 9.22 16.51; H119 7.17 10.28 17.18; H120 6.78 10.35 15.45; N122 2.77 11.00 15.81; O130 5.40 11.21 16.75; O131 8.70 16.05 15.16; H132 8.78 15.86 16.10; H133 9.23 15.37 14.71"}, "notes_on_the_results": {"doubts": ["The single point of the saddle has a force of 0.33 eV/Å, where the run that made its structure had 0.03. That run had no spin, and the single point has moments."]}, "run_times": ["search for the lowest product with the learned potential PET-MAD and D3(BJ), 2 runs (133 to 139 atoms): 748 to 887 s each on 16 vCPUs (AMD EPYC, Intel Xeon).", "first guesses at the step's saddles with the learned potential PET-MAD and D3(BJ), 2 runs (133 to 139 atoms): 426 to 473 s each on 16 vCPUs (AMD EPYC, Intel Xeon).", "relaxations with a learned potential, and not DFT, 3 runs (129 to 133 atoms): 54 to 60 s each on one shared H100.", "checks of the proposed structures with the learned potential PET-MAD and D3(BJ), 3 runs (133 to 139 atoms): 57 to 189 s each on 8 vCPUs (AMD EPYC, Intel Xeon).", "r²SCAN+rVV10 relaxation in our DFT code, with the learned potential PET-MAD choosing the steps, 16 runs (112 to 133 atoms): 32 to 165 s each on 16 vCPUs (AMD EPYC, Intel Xeon).", "r²SCAN+rVV10 single point in our DFT code, with a search for lower electronic states, 22 runs (112 to 133 atoms): 43 to 364 s each on 16 vCPUs (AMD EPYC, AMD EPYC 9755, Intel Xeon).", "r²SCAN+rVV10 relaxation of a molecule in our DFT code, with the learned potential PET-MAD choosing the steps, 3 runs (3 to 27 atoms): 18 to 61 s each on 8 vCPUs (AMD EPYC, Intel Xeon).", "r²SCAN+rVV10 single point of a molecule in our DFT code, with a search for lower electronic states, 3 runs (3 to 27 atoms): 17 to 54 s each on 8 vCPUs (AMD EPYC, Intel Xeon).", "search for the step's paths with the learned potential PET-MAD and D3(BJ) (133 atoms): 6,527 s on 16 vCPUs (AMD EPYC).", "searches for saddles and their ends with a learned potential, and not DFT, 3 runs (133 atoms): 71 to 557 s each on one shared H100.", "turning groups about their bonds, with no energies: 3 s on 4 vCPUs (Intel Xeon).", "r²SCAN+rVV10 search for saddles and their ends in our DFT code, with the learned potential PET-MAD choosing the steps, 2 runs (133 atoms): 2,668 to 27,313 s each on 16 vCPUs (Intel Xeon).", "rev-vdW-DF2 single point in our DFT code, with a search for lower electronic states, 2 runs (129 to 130 atoms): 66 to 103 s each on 16 vCPUs (AMD EPYC, Intel Xeon).", "RPBE single point in our DFT code, with a search for lower electronic states, 2 runs (129 to 130 atoms): 40 to 136 s each on 16 vCPUs (AMD EPYC, Intel Xeon).", "HSE06-D3(BJ) single point in our DFT code, with a search for lower electronic states (130 atoms): 19 s on one H100.", "ωB97M-V single point in our DFT code, with a search for lower electronic states (130 atoms): 28 s on one H100.", "rev-vdW-DF2 single point of a molecule in our DFT code, with a search for lower electronic states, 2 runs (3 to 4 atoms): 15 to 36 s each on 8 vCPUs (AMD EPYC, Intel Xeon).", "RPBE single point of a molecule in our DFT code, with a search for lower electronic states, 2 runs (3 to 4 atoms): 8 to 19 s each on 8 vCPUs (AMD EPYC, Intel Xeon).", "HSE06-D3(BJ) single point of a molecule in our DFT code, with a search for lower electronic states, 2 runs (3 to 4 atoms): 15 to 36 s each on 8 vCPUs (AMD EPYC, Intel Xeon).", "ωB97M-V single point of a molecule in our DFT code, with a search for lower electronic states, 2 runs (3 to 4 atoms): 37 to 116 s each on 8 vCPUs (AMD EPYC, Intel Xeon).", "HSE06-D3(BJ) single point in our DFT code, with a search for lower electronic states (129 atoms): 14 s on one H200.", "ωB97M-V single point in our DFT code, with a search for lower electronic states (129 atoms): 25 s on one H200.", "rev-vdW-DF2 single points on 4 structures in our DFT code, with a search for lower electronic states (133 atoms): 1,753 s on 16 vCPUs (Intel Xeon).", "RPBE single points on 4 structures in our DFT code, with a search for lower electronic states (133 atoms): 300 s on 16 vCPUs (Intel Xeon 6975P-C).", "HSE06-D3(BJ) single points on 4 structures in our DFT code, with a search for lower electronic states (133 atoms): 58 s on one H100.", "ωB97M-V single points on 4 structures in our DFT code, with a search for lower electronic states (133 atoms): 133 s on one H100.", "r²SCAN+rVV10 force constants by finite differences in our DFT code, 5 runs (129 to 133 atoms): 640 to 2,624 s each on 16 vCPUs (AMD EPYC, Intel Xeon).", "r²SCAN+rVV10 force constants by finite differences in our DFT code, 2 runs (3 to 4 atoms): 62 to 123 s each on 8 vCPUs (AMD EPYC, Intel Xeon).", "single points of a molecule or a capped cluster in HSE06-D3(BJ), ωB97M-V, r²SCAN+rVV10, in a triple-zeta basis, in our DFT code, 6 runs (3 to 18 atoms): 5 to 21 s each on 8 vCPUs (AMD EPYC 9755, Intel Xeon).", "CCSD(T) of a molecule or a capped cluster in a triple-zeta basis, with MP2 in a quadruple-zeta one, in our DFT code, 3 runs (3 to 14 atoms): 5 to 115 s each on 8 vCPUs (AMD EPYC 9755, Intel Xeon).", "CCSD(T) of a molecule or a capped cluster in a triple-zeta basis, with MP2 in a quadruple-zeta one, in our DFT code, 3 runs (15 to 18 atoms): 89 to 304 s each on 16 vCPUs (Intel Xeon)."]}